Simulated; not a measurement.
{"formula": "Sc5Zr", "space_group": "Cm", "property": "Bader charges", "method": {"name": "r²SCAN, with Bader's analysis of an all-electron density by linearised augmented plane waves (LAPW), on the structure that was relaxed by PAW", "program": "The DFT code, after a first analysis in the DFT code", "known_error": "LAPW is used since a first analysis by PAW showed a very flat density between the atoms. There a small change of the density can create, remove or multiply the electrons outside the atoms, and the DFT code warns that even a small error or strain can change an atom's charge by over 1 e. We give no figure for LAPW's own error, and these values are for one functional, one volume and one k-mesh, and for its default basis. A larger basis can still change or remove a faint maximum."}, "notes": ["Sites are numbered by element in the order of the structure's list, and are given only where an element's atoms differ by 0.05 e or more.", "A Bader charge is not an oxidation state: in a salt it's usually smaller, and in an alloy it also counts how the atoms share the space.", "Our own script averages the atoms' charges, and gives any maximum of the density on a bond between two like atoms of a non-metal or metalloid to those atoms.", "Electrons between the atoms, as in an electride, count as an atom's unless the density has a maximum there.", "The remaining notes are on the crystal's structure and ground state.", "r²SCAN can give a metal moments that are too large, or that the real one lacks, and can choose the wrong order."], "caution": "The crystal's structure or ground state is in some doubt; see the notes after the results.", "structure": {"cell": {"a": 11.934, "b": 3.287, "c": 7.762, "beta": 104.26}, "sites": [["Sc", "2a", 0, 0, 0], ["Sc", "2a", 0.0615, 0, 0.602], ["Sc", "2a", 0.3345, 0, 0.6593], ["Sc", "2a", 0.3897, 0, 0.2762], ["Sc", "2a", 0.7206, 0, 0.9459], ["Zr", "2a", 0.6708, 0, 0.3311]], "relaxed_in": "r²SCAN", "starting_structure": "a calculated one from the Alexandria database"}, "values": {"mean_charges_e": {"Sc": 0.59, "Zr": -2.58}, "charges_of_unlike_sites_e": {"Sc1": 0.63, "Sc2": 0.61, "Sc3": 0.63, "Sc4": 0.78, "Sc5": 0.29}, "mean_basin_volumes_Å3": {"Sc": 19.8, "Zr": 45.6}, "electrons_outside_the_atoms_per_formula_unit": 0.36}, "ground_state": {"method": "r²SCAN", "program": "dft", "energy_above_hull_meV_per_atom": 9, "magnetic_order": "ferromagnetic", "kind_of_order_is_decided_in_this_method": false}, "notes_on_the_results": {"notes": ["The density has maxima away from the nuclei, whose 0.36 electrons per formula unit belong to no atom.", "Those maxima are faint: on the way to a nearby nucleus the density falls by at most 0.25%. The charges of a formula unit's atoms add up to the electrons outside the atoms, and so depend on them too.", "Without the faint maxima, the charge of one of Sc's sites would be about 0.12 e lower, by a rough estimate that shares each maximum equally among its nearest atoms.", "No other run in this record confirms LAPW's figures.", "The LAPW run was spin-polarised, and its cell of 6 atoms ended with an absolute magnetisation of 2.83 μB, for the first analysis's 2.82.", "The basins leave out 2% of the cell, where the density is under 0.001 electrons per bohr³ or belongs to no atom.", "The remaining notes are on the crystal's structure and ground state.", "The magnetic order is undecided, since the lowest states are too close to rank with confidence."]}, "run_times": {"this_property": ["r²SCAN single point with Bader charges (6 atoms, 768 k-points, spin-polarised): 63 s on 16 vCPUs (AMD EPYC).", "r²SCAN all-electron LAPW single point with Bader charges (6 atoms, 768 k-points, spin-polarised): 10 min on 4 vCPUs (Intel Xeon).", "Together these used 59 vCPU-minutes."]}}